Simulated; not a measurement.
{"formula": "Tl3BS3", "space_group": "P2_1/m", "property": "point defect", "of": {"defect": "interstitial B"}, "method": {"name": "HSE06 supercell at one k-point, with the atoms held where r²SCAN left them after a search in PBEsol, and corrected for its size", "program": "VASP 6.6.1, with our DFT code for the band gap and the permittivities, and pydefect 0.10.1 for the correction"}, "notes": ["Each charge's spin was chosen at a k-point that splits degenerate levels, and in PBEsol unless another came close there, so a higher one may be the true one. Only its likeliest places were calculated, so a lower one may have been missed. Only the nearest neighbours are listed, so longer bonds may be left out.", "The remaining notes are on the crystal's structure and ground state.", "The gap in r²SCAN is typically 20 to 30% too narrow, by our tests.", "With spin–orbit coupling a gap in r²SCAN is usually too narrow, so it needn't be nearer the real one than the gap without."], "caution": "Some of these results are doubtful; see the notes after them.", "values": {"host_band_gap_eV": 1.76, "stable_charges": [3, 1, 0, -1], "further_charges_may_be_stable": true, "transition_levels": [{"charges": "+3/+1", "above_valence_band_eV": 0.96, "below_conduction_band_eV": 0.8}, {"charges": "+1/0", "above_valence_band_eV": 1.31, "below_conduction_band_eV": 0.45}, {"charges": "0/-1", "above_valence_band_eV": 1.41, "below_conduction_band_eV": 0.34}]}, "structure": {"cell": {"a": 5.581, "b": 9.807, "c": 6.716, "beta": 97.71}, "sites": [["Tl", "2e", 0.1675, 0.25, 0.0168], ["Tl", "4f", 0.2772, 0.5517, 0.6728], ["B", "2e", 0.6102, 0.25, 0.7393], ["S", "2e", 0.3252, 0.25, 0.5713], ["S", "4f", 0.2497, 0.5881, 0.178]], "relaxed_in": "r²SCAN", "starting_structure": "a measured one from the Crystallography Open Database"}, "ground_state": {"method": "r²SCAN", "program": "our DFT code", "energy_above_hull_meV_per_atom": 0, "magnetic_order": "none"}, "notes_on_the_results": {"notes": ["Charges from +3 to −1 were calculated, in a supercell of 56 atoms whose images lie 11.9 Å apart. There, at one mean-value k-point, away from Γ, VASP relaxed about 35 defect structures with PBEsol, and then, with r²SCAN, the best at each charge that the defect held. A relaxation stops, often at its first step in the second functional, once it is predicted to gain under 4 meV more in the first or 8 meV in the second, and that gain is counted. One that runs out of steps may have up to 50 meV left. The size correction (after Kumagai and Oba) uses a static permittivity of 22 to 26 by axis.", "VASP then ran HSE06 on six of the defect's structures and on the perfect cell, with the atoms held. Those are the states that were stable in r²SCAN or might become so, and the hybrid hasn't tested any other charge. The valence-band top is the perfect cell's highest level, moved by r²SCAN's step from its k-point to the true top, and the gap of 1.8 eV is HSE06's by our DFT code. These values leave out spin–orbit coupling, which narrows the ground state's gap by 0.13 eV.", "As the Fermi level rises through the gap, the defect's charge goes from +3 to +1, then 0, then −1. (+3/+1) lies 0.96 eV above the valence-band top and 0.80 eV below the conduction-band bottom. It takes more than one electron at once, but there the charge +2 lies 0.04 eV higher, so near that a negative U isn't shown. (+1/0) lies 1.31 eV above the valence-band top and 0.45 eV below the conduction-band bottom. (0/−1) lies 1.41 eV above the valence-band top and 0.34 eV below the conduction-band bottom.", "Counting from the valence-band top, the study from r²SCAN's energies, in the same gap, has (+3/+1) at 0.80 eV; (+1/0) at 1.13 eV; (0/−1) at 1.36 eV.", "At a charge of +3, it has 3 S at 1.82 to 1.85 Å and 1 B at 2.20 Å, and one Tl atom has moved 1.2 Å away from it. At a charge of +1, it has 1 B at 1.61 Å and 2 S at 1.72 to 1.89 Å, and 2 S atoms have moved 0.8 to 0.9 Å away from it. At a charge of 0, with one unpaired electron and 36% of the atoms' spin on one B, it has 1 B at 1.63 Å and 1 S at 1.70 Å, and one S atom has moved 0.9 Å away from it. At a charge of −1, it has 1 B at 1.64 Å and 1 S at 1.75 Å, and one S atom has moved 0.7 Å away from it.", "At a charge of +3 at least one starting structure didn't settle, or rearranged the whole cell, and is left out.", "The charge 0 is stable by only 0.05 eV, which is within this method's error, so it may not be stable at all.", "The search started with this B in the crystal's open spaces, in a bond, and sharing a site with an atom of each element, though the outermost charges may have begun only in the open spaces. Where that left a charge with several likely forms, r²SCAN relaxed each, and chose among them. At −1 the hybrid was also run on a form or spin that lay a little higher, and took the lower by its own energies. A lower form that none of the starts leads to isn't ruled out."], "on_the_method": {"known_error": "This sort of defect wasn't checked systematically, but donors' levels deeper than 0.1 eV were 0.3 eV from measured ones on average, and anion vacancies' 0.5 eV."}}, "run_times": {"this_property": ["Our DFT code, r²SCAN single point (14 atoms, 36 k-points): 4 s on 4 vCPUs (AMD EPYC).", "Our DFT code, r²SCAN single point (14 atoms, 120 k-points): 9 s on 16 vCPUs (Intel Xeon).", "Our DFT code, HSE06 single point with band energies (14 atoms, 32 k-points, bands at 6 k-points): 3.9 min on 16 vCPUs (Intel Xeon).", "Our DFT code, r²SCAN single point with band energies (14 atoms, 72 k-points, bands at 4 k-points): 10 s on 4 vCPUs (AMD EPYC).", "Our DFT code, r²SCAN DFPT Γ-point phonons, permittivity and Born charges with their ground state (14 atoms, 40 k-points, further k-points of its own for the field's response): 85 s on 16 vCPUs (AMD EPYC).", "Our DFT code, r²SCAN DFPT Γ-point phonons with their ground state (14 atoms, 168 k-points): 70 s on 16 vCPUs (AMD EPYC).", "pydefect, finite-size charge corrections, 48 runs: 2 to 4 s each on 4 vCPUs (AMD EPYC), summing to 2.1 min.", "Its runs, timed or not, include those on the perfect crystal, and the semilocal search for the defect's structures."]}}